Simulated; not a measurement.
{"formula": "Li3BiBr6", "space_group": "C2", "property": "electric field gradients and quadrupole couplings", "method": {"name": "r²SCAN+rVV10", "program": "dft", "known_error": "In our tests on 74 crystals, 83 quadrupole couplings of various elements lay typically 10% from the measured ones, and within 25% four times in five, though small ones can be far off."}, "notes": ["The gradients are for atoms at rest. Vzz is the tensor's principal value of largest size. A coupling is the size of eQVzz/h, for the isotope's tabulated quadrupole moment Q (Stone, IAEA, INDC(NDS)-0833, 2021, and for Bi arXiv:2503.19488). A site's number counts its element's sites in the structure's order. The gradients are calculated with harder PAW data than usual, which can change the gradients at elements other than Bi by about a tenth.", "Spin–orbit coupling is left out, which can move the gradients at and beside Bi. In our tests it moved some heavy elements' by next to nothing, and Bi's in Bi₂Se₃ by over half.", "The remaining notes are on the crystal's structure and ground state.", "Without spin–orbit coupling, the gap in r²SCAN+rVV10 of a compound of Pb, Bi or Po can be far wider than the real one, as it is in PbTe and Bi₂Te₃.", "With spin–orbit coupling a gap in r²SCAN+rVV10 is usually too narrow, so it needn't be nearer the real one than the gap without."], "structure": {"cell": {"a": 6.862, "b": 11.952, "c": 6.796, "beta": 110.05}, "sites": [["Li", "2a", 0, 0, 0], ["Li", "2a", 0, 0.3388, 0], ["Li", "2b", 0, 0.508, 0.5], ["Bi", "2a", 0, 0.6686, 0], ["Br", "4c", 0.246, 0.498, 0.2563], ["Br", "4c", 0.2392, 0.1628, 0.2496], ["Br", "4c", 0.2406, 0.3456, 0.7597]], "relaxed_in": "r²SCAN+rVV10", "starting_structure": "a calculated one, made by putting other elements into a structure from the Materials Project or the Crystallography Open Database and relaxing it with the learned potential PET-OMat"}, "values": {"sites": {"Li1": {"Vzz_1e21_V_per_m2": 0.064, "asymmetry": 0.13, "isotope": "7Li", "quadrupole_coupling_size_MHz": 0.062, "highest_NQR_line_MHz": 0.031}, "Li2": {"Vzz_1e21_V_per_m2": -0.045, "asymmetry": 0.14, "isotope": "7Li", "quadrupole_coupling_size_MHz": 0.043, "highest_NQR_line_MHz": 0.022}, "Li3": {"Vzz_1e21_V_per_m2": -0.015, "asymmetry": 0.24, "isotope": "7Li", "quadrupole_coupling_size_MHz": 0.015, "highest_NQR_line_MHz": 0.008}, "Bi": {"Vzz_1e21_V_per_m2": -3.93, "asymmetry": 0.75, "Vzz_axis": "towards a neighbouring Br", "isotope": "209Bi", "quadrupole_coupling_size_MHz": 40.1, "highest_NQR_line_MHz": 6.36}, "Br1": {"Vzz_1e21_V_per_m2": 19.0, "asymmetry": 0.41, "isotope": "79Br", "quadrupole_coupling_size_MHz": 142, "highest_NQR_line_MHz": 72.9}, "Br2": {"Vzz_1e21_V_per_m2": 16.1, "asymmetry": 0.44, "isotope": "79Br", "quadrupole_coupling_size_MHz": 120, "highest_NQR_line_MHz": 61.9}, "Br3": {"Vzz_1e21_V_per_m2": 19.4, "asymmetry": 0.1, "isotope": "79Br", "quadrupole_coupling_size_MHz": 145, "highest_NQR_line_MHz": 72.6}}}, "ground_state": {"method": "r²SCAN+rVV10", "program": "dft", "energy_above_hull_meV_per_atom": 5, "magnetic_order": "none"}, "notes_on_the_results": {"notes": ["By Löwdin's projections, Bi's p orbital along the axis of Vzz holds 0.68 electrons, and the two across it 0.67 each on average. These counts move charge from anions to cations, so they compare only between sites with like neighbours, and to about 0.03 electron. In our tests an imbalance of under 0.2 electron followed the gradient poorly."]}, "run_times": {"this_property": ["r²SCAN+rVV10 single point with electric field gradients (10 atoms, 180 k-points, 800 eV cutoff): 50 s on 16 vCPUs (Intel Xeon).", "r²SCAN+rVV10 single point (10 atoms, 180 k-points): 14 s on 16 vCPUs (Intel Xeon).", "Together these used 17 vCPU-minutes."]}}